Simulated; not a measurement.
{"material": "ZrIr₂ on 3C-SiC(110)", "family": "contacts to silicon carbide", "design": {"semiconductor": "3C-SiC", "face": "(110)", "contact": "ZrIr2"}, "name": "ZrIr₂ on 3C-SiC(110)", "semiconductor": "3C-SiC", "semiconductor_face": "(110)", "contact": "ZrIr2", "contact_structure": "relaxed from COD 1522490", "contact_space_group": "Fd-3m", "spin": "none, so any magnetic order is left out", "terminating_element": null, "segregated_element": null, "method": "Periodic cells of alternating semiconductor and contact, each with two interfaces and its own orientation of the contact, which takes the strain. The learned potential PET-MAD chose each cell's endings and arrangement. Our DFT code then relaxed all but the semiconductor's middle in r²SCAN (PAW, 480 eV). A barrier joins r²SCAN's Fermi level to the bulk's HSE06 band edges through the electrostatic potential in that middle, with spin–orbit coupling in the valence edge. It and the interface energy are means of the cell's two interfaces. The interface energy is against the bulk semiconductor and the strained contact, whose strain energy is the learned potential's, at the chemical potentials given, which are in the middle of any range that is left free, and against the pure element for any added atoms. That with no reservoir has each cell at the potentials that favour it least, of those that the two crystals allow. A relaxation has settled once its forces are under 0.12 eV/Å and the next step promises under 0.03 eV, or once they are under 0.35 eV/Å and two steps have gained under 0.03 eV.", "check_against_measurements": {"summary": "This method failed its comparison with measurements on such contacts. Against 8 published barriers of cleanly laid or reacted contacts on bare 6H-SiC, it was 0.39 eV off (root mean square), and 0.18 eV too high on average. Seven more, on oxygen-covered 3C-SiC, were 0.71 eV too low. Over all 15, the difference between two contacts was 0.51 eV off, which is worse than the 0.41 eV of predicting none, and had the right sign in only 12 of 23 pairs that differ by 0.2 eV or more. Most compounds, and interface energies, are unchecked. The calculated gaps are 0.11 to 0.14 eV under the measured ones in Hara's thesis (Kyoto University). So these values are this method's, and aren't known to be a real contact's.", "properties": {}}, "notes": ["with one cell, the barrier is that of the arrangement found, and another search could give a different one", "every interface is clean and at 0 K; the search lets the outer 3 to 4 Å of each crystal mix, which for a reactive metal can take up most or all of the contact, as that may be only 11 Å thick", "the search is short and can miss the lowest arrangement, and the barriers have no image lowering or band bending", "the k-mesh is shifted to leave out the zone's centre, so states at a band's very edge aren't sampled; a negative barrier means that the Fermi level lies in the band, and its size is rough", "VASP supplied the band edges' small steps from the k-mesh to the true extrema, and the spin–orbit shift"], "electron_barrier_eV": 0.7, "hole_barrier_eV": 1.52, "hse06_band_gap_eV": 2.22, "interface_energy_J_per_m2": 1.18, "interface_energy_with_no_reservoir_J_per_m2": 1.67, "values_are": "means over the cells", "cells_without_a_result": 0, "barrier_standard_error_eV": 0.27, "barrier_standard_error_is": "from the 0.27 eV by which such a contact's cells usually scatter", "chemical_potentials_against_the_elements_eV": {"Si": -0.36, "C": -0.36, "Zr": -1.12, "Ir": -0.56}, "cells": [{"contact_face": "(110)", "contact_strains_percent": [2.1, 2.1], "area_angstrom2": 40.2, "formula": "C36Ir22Si43Zr11", "electron_barrier_eV": 0.7, "hole_barrier_eV": 1.52, "interface_energy_J_per_m2": 1.18, "rough_electron_barriers_at_the_semiconductors_upper_and_lower_faces_from_the_field_in_its_middle_eV": [0.54, 0.85], "k_mesh": [6, 4, 1], "largest_force_eV_per_angstrom": 0.211, "relaxation_settled": true, "thickest_mixed_layer_angstrom": 0.1, "contact_atoms": 33, "contact_atoms_over_3.6_angstrom_from_the_semiconductors": 19, "structure_from_the_learned_potential": {"lattice_angstrom": [[3.079, 4.354, 0.0], [-6.157, 4.354, 0.0], [1.067, -2.096, 35.043]], "species": ["Ir", "Ir", "Ir", "Zr", "Zr", "Ir", "Ir", "Ir", "Si", "Zr", "Si", "Si", "C", "Si", "Si", "Si", "C", "C", "Si", "C", "Si", "C", "C", "Si", "Si", "C", "Si", "C", "Si", "C", "Si", "C", "Si", "C", "Si", "C", "Si", "C", "Si", "C", "Si", "C", "Si", "C", "Si", "C", "Si", "C", "Si", "C", "Si", "C", "Si", "C", "Si", "C", "Si", "C", "Si", "C", "Si", "C", "Si", "C", "Si", "C", "Si", "C", "Si", "C", "Si", "C", "Si", "C", "Si", "C", "C", "Si", "C", "Si", "C", "Si", "C", "Si", "Si", "Si", "Si", "Ir", "Si", "Ir", "Ir", "Ir", "Zr", "Zr", "Ir", "Ir", "Ir", "Ir", "Zr", "Zr", "Ir", "Ir", "Ir", "Ir", "Zr", "Zr", "Ir", "Ir", "Ir", "Ir", "Zr", "Zr"], "cartesian_positions_angstrom": [[-0.664, 1.316, -13.621], [-2.43, 5.684, -13.748], [-0.01, 6.085, -12.785], [-4.643, 4.208, -12.823], [1.558, 3.112, -12.591], [-1.161, 3.663, -12.426], [-2.03, 5.921, -10.939], [-1.108, 1.206, -10.89], [-4.534, 5.658, -10.49], [-2.98, 3.306, -10.448], [-0.046, 4.417, -10.316], [-2.913, 8.085, -10.147], [-0.016, 3.389, -8.552], [-1.439, 2.133, -8.52], [-1.596, 6.472, -8.478], [1.509, 2.266, -8.407], [-3.074, 7.608, -8.353], [-3.075, 3.123, -8.346], [0.002, 4.384, -6.964], [-1.509, 1.088, -6.944], [-3.094, 4.306, -6.939], [-1.569, 5.396, -6.936], [-4.62, 5.445, -6.926], [0.013, 0.014, -6.897], [-1.546, 6.52, -5.394], [-3.09, 3.258, -5.371], [-4.613, 6.537, -5.383], [-3.074, 7.618, -5.374], [-1.537, 2.187, -5.398], [0.006, 3.278, -5.412], [-3.079, 4.354, -3.848], [-1.539, 5.442, -3.848], [-6.157, 4.354, -3.848], [-4.618, 5.442, -3.848], [0.0, 4.354, -3.848], [-1.539, 1.088, -3.848], [-1.539, 6.531, -2.309], [-3.079, 3.265, -2.309], [-4.618, 6.531, -2.309], [-3.079, 7.619, -2.309], [-1.539, 2.177, -2.309], [0.0, 3.265, -2.309], [-3.079, 4.354, -0.77], [-1.539, 5.442, -0.77], [-6.157, 4.354, -0.77], [-4.618, 5.442, -0.77], [0.0, 4.354, -0.77], [-1.539, 1.088, -0.77], [-1.539, 6.531, 0.77], [-3.079, 3.265, 0.77], [-4.618, 6.531, 0.77], [-3.079, 7.619, 0.77], [-1.539, 2.177, 0.77], [0.0, 3.265, 0.77], [-3.079, 4.354, 2.309], [-1.539, 5.442, 2.309], [-6.157, 4.354, 2.309], [-4.618, 5.442, 2.309], [0.0, 4.354, 2.309], [-1.539, 1.088, 2.309], [-1.539, 6.531, 3.848], [-3.079, 3.265, 3.848], [-4.618, 6.531, 3.848], [-3.079, 7.619, 3.848], [-1.539, 2.177, 3.848], [0.0, 3.265, 3.848], [-3.07, 4.358, 5.376], [-1.538, 5.444, 5.363], [-6.157, 4.36, 5.405], [-4.611, 5.445, 5.393], [-0.007, 4.347, 5.388], [-1.546, 1.082, 5.415], [-1.534, 6.563, 6.866], [-3.068, 3.26, 6.912], [1.546, 2.191, 6.929], [-0.013, 3.228, 6.922], [-3.072, 7.63, 6.955], [-1.549, 2.145, 6.989], [-1.512, 5.44, 8.308], [-3.074, 4.387, 8.407], [-4.626, 5.467, 8.432], [-0.02, 4.314, 8.432], [1.534, 5.358, 8.534], [-3.044, 8.661, 8.575], [-1.459, 6.236, 9.965], [-4.384, 6.094, 10.188], [-1.754, 1.466, 10.369], [-2.876, 3.659, 10.624], [-0.515, 3.681, 10.692], [-2.836, 7.796, 10.842], [0.049, 1.644, 11.94], [1.13, 4.2, 12.289], [-3.51, 5.388, 12.65], [-0.524, 6.394, 12.634], [-2.708, 8.144, 13.547], [-1.396, 3.637, 13.297], [-3.549, 3.903, 15.022], [-1.753, 5.874, 14.931], [1.239, 5.377, 14.93], [1.086, 2.25, 14.866], [-1.086, 3.501, 15.928], [-2.852, 7.92, 16.174], [1.006, 4.079, 17.434], [-0.074, 1.572, 17.439], [-3.492, 5.436, 17.384], [-0.391, 6.538, 17.441], [-2.924, 8.012, 18.8], [-1.351, 3.614, 18.607], [-3.625, 4.06, 19.904], [-1.7, 5.917, 19.877], [1.216, 5.413, 19.906], [1.156, 2.21, 19.923]]}, "structure_relaxed_in_r2scan": {"lattice_angstrom": [[3.079, 4.354, 0.0], [-6.157, 4.354, 0.0], [1.059, -2.091, 34.998]], "species": ["Ir", "Ir", "Ir", "Zr", "Zr", "Ir", "Ir", "Ir", "Si", "Zr", "Si", "Si", "C", "Si", "Si", "Si", "C", "C", "Si", "C", "Si", "C", "C", "Si", "Si", "C", "Si", "C", "Si", "C", "Si", "C", "Si", "C", "Si", "C", "Si", "C", "Si", "C", "Si", "C", "Si", "C", "Si", "C", "Si", "C", "Si", "C", "Si", "C", "Si", "C", "Si", "C", "Si", "C", "Si", "C", "Si", "C", "Si", "C", "Si", "C", "Si", "C", "Si", "C", "Si", "C", "Si", "C", "Si", "C", "C", "Si", "C", "Si", "C", "Si", "C", "Si", "Si", "Si", "Si", "Ir", "Si", "Ir", "Ir", "Ir", "Zr", "Zr", "Ir", "Ir", "Ir", "Ir", "Zr", "Zr", "Ir", "Ir", "Ir", "Ir", "Zr", "Zr", "Ir", "Ir", "Ir", "Ir", "Zr", "Zr"], "cartesian_positions_angstrom": [[-0.672, 1.348, -13.693], [-2.469, 5.712, -13.727], [-0.003, 6.122, -12.791], [-4.672, 4.205, -12.781], [1.571, 3.113, -12.541], [-1.134, 3.681, -12.449], [-2.011, 5.906, -10.926], [-1.095, 1.192, -10.933], [-4.488, 5.645, -10.451], [-2.962, 3.283, -10.424], [-0.042, 4.416, -10.298], [-2.893, 8.09, -10.138], [-0.005, 3.389, -8.545], [-1.429, 2.133, -8.52], [-1.603, 6.463, -8.478], [1.52, 2.273, -8.391], [-3.067, 7.61, -8.35], [-3.082, 3.122, -8.338], [-0.001, 4.386, -6.955], [-1.511, 1.092, -6.942], [-3.089, 4.31, -6.931], [-1.565, 5.397, -6.93], [-4.622, 5.447, -6.919], [0.011, 0.015, -6.893], [-1.546, 6.521, -5.394], [-3.09, 3.258, -5.37], [-4.613, 6.537, -5.38], [-3.074, 7.618, -5.373], [-1.538, 2.19, -5.399], [0.008, 3.276, -5.408], [-3.079, 4.354, -3.848], [-1.539, 5.442, -3.848], [-6.157, 4.354, -3.848], [-4.618, 5.442, -3.848], [0.0, 4.354, -3.848], [-1.539, 1.088, -3.848], [-1.539, 6.531, -2.309], [-3.079, 3.265, -2.309], [-4.618, 6.531, -2.309], [-3.079, 7.619, -2.309], [-1.539, 2.177, -2.309], [0.0, 3.265, -2.309], [-3.079, 4.354, -0.77], [-1.539, 5.442, -0.77], [-6.157, 4.354, -0.77], [-4.618, 5.442, -0.77], [0.0, 4.354, -0.77], [-1.539, 1.088, -0.77], [-1.539, 6.531, 0.77], [-3.079, 3.265, 0.77], [-4.618, 6.531, 0.77], [-3.079, 7.619, 0.77], [-1.539, 2.177, 0.77], [0.0, 3.265, 0.77], [-3.079, 4.354, 2.309], [-1.539, 5.442, 2.309], [-6.157, 4.354, 2.309], [-4.618, 5.442, 2.309], [0.0, 4.354, 2.309], [-1.539, 1.088, 2.309], [-1.539, 6.531, 3.848], [-3.079, 3.265, 3.848], [-4.618, 6.531, 3.848], [-3.079, 7.619, 3.848], [-1.539, 2.177, 3.848], [0.0, 3.265, 3.848], [-3.074, 4.359, 5.378], [-1.539, 5.443, 5.366], [-6.16, 4.359, 5.402], [-4.615, 5.442, 5.389], [-0.008, 4.35, 5.387], [-1.548, 1.084, 5.412], [-1.537, 6.558, 6.87], [-3.076, 3.267, 6.918], [1.54, 2.187, 6.92], [-0.014, 3.23, 6.919], [-3.076, 7.622, 6.945], [-1.551, 2.154, 6.979], [-1.517, 5.438, 8.332], [-3.087, 4.387, 8.424], [-4.635, 5.47, 8.441], [-0.014, 4.32, 8.426], [1.536, 5.366, 8.511], [-3.054, 8.662, 8.547], [-1.474, 6.301, 9.949], [-4.487, 6.234, 10.152], [-1.689, 1.417, 10.364], [-2.809, 3.605, 10.611], [-0.475, 3.666, 10.717], [-2.882, 7.815, 10.804], [0.079, 1.654, 11.946], [1.138, 4.209, 12.343], [-3.48, 5.376, 12.541], [-0.506, 6.392, 12.614], [-2.636, 8.124, 13.511], [-1.386, 3.657, 13.326], [-3.555, 3.961, 15.005], [-1.73, 5.908, 14.935], [1.202, 5.393, 14.927], [1.106, 2.24, 14.817], [-1.124, 3.543, 15.966], [-2.917, 7.97, 16.081], [1.003, 4.079, 17.442], [-0.068, 1.577, 17.405], [-3.491, 5.481, 17.366], [-0.354, 6.58, 17.437], [-2.856, 7.98, 18.695], [-1.279, 3.609, 18.638], [-3.608, 4.082, 19.847], [-1.654, 5.925, 19.844], [1.219, 5.439, 19.898], [1.18, 2.206, 19.926]]}}], "notes_on_the_results": {"notes": ["the search could add or remove atoms at the chemical potentials given, as if from a reservoir, and the interface energy includes what that gained; had the two crystals been their only source, with pure elements left over, the same cells would give 1.67 J/m², or less if those elements reacted in turn"]}, "run_times": ["structure search with the learned potential PET-MAD (112 atoms): 661 s on 16 vCPUs (AMD EPYC).", "r²SCAN relaxation in our DFT code (112 atoms): 168 s on 16 vCPUs (Intel Xeon).", "r²SCAN single point in our DFT code (112 atoms): 238 s on 16 vCPUs (AMD EPYC)."]}